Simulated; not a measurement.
{"formula": "YAu11Ga", "space_group": "C2/m", "property": "Bader charges", "method": {"name": "r²SCAN, with Bader's analysis of the density", "program": "our DFT code", "known_error": "In our tests on over 100 crystals, our DFT code's and VASP's mean charges of an element differed by 0.01 e in the median, and by about 0.3 e at most, in perchlorates, where our DFT code's match a calculation with all the electrons."}, "notes": ["Sites are numbered by element in the order of the structure's list, and are given only where an element's atoms differ by 0.05 e or more.", "A Bader charge is not an oxidation state: in a salt it's usually smaller, and in an alloy it also counts how the atoms share the space.", "Our own script averages the atoms' charges, and gives any maximum of the density on a bond between two like atoms of a non-metal or metalloid to those atoms.", "Electrons between the atoms, as in an electride, count as an atom's unless the density has a maximum there.", "The values leave out spin–orbit coupling."], "structure": {"cell": {"a": 5.445, "b": 13.612, "c": 6.939, "beta": 108.8}, "sites": [["Y", "2a", 0, 0, 0], ["Au", "2c", 0, 0, 0.5], ["Au", "4e", 0.25, 0.25, 0], ["Au", "8j", 0.0722, 0.3969, 0.2151], ["Au", "8j", 0.1462, 0.1724, 0.3493], ["Ga", "2d", 0, 0.5, 0.5]], "relaxed_in": "r²SCAN", "starting_structure": "a calculated one from the Alexandria database"}, "values": {"mean_charges_e": {"Y": 1.96, "Au": -0.25, "Ga": 0.78}, "charges_of_unlike_sites_e": {"Au1": -0.32, "Au2": -0.13, "Au3": -0.33, "Au4": -0.21}, "mean_basin_volumes_Å3": {"Y": 16.3, "Au": 19.6, "Ga": 11.9}}, "ground_state": {"method": "r²SCAN", "program": "our DFT code", "energy_above_hull_meV_per_atom": 59, "magnetic_order": "none"}, "run_times": {"this_property": ["Our DFT code, r²SCAN single point with Bader charges (13 atoms, 420 k-points): 28 s on 16 vCPUs (Intel Xeon)."]}}